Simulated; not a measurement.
{"formula": "Ba3Pu2O7", "space_group": "C2/m", "property": "magnetic ground state among collinear orders", "method": {"name": "r²SCAN+U (U = 1 eV on Pu)", "program": "dft", "known_error": "Our tests don't give its error for the magnetic order of a compound of Np or Pu, and it can choose the wrong order, or give one to a crystal that really has none."}, "notes": ["The moments are spins alone, and a site's is that within a sphere whose radius is about 0.4 of its atom's shortest bond.", "The values with spin–orbit coupling rest on a further run, with no atom moved and the spins started along c. All the others leave it out. A small change in an actinide's spin doesn't show that the coupling matters little.", "The moments on plutonium are the spins alone, without the orbital moment, which opposes the spin and is usually as large or larger. The real moments on plutonium, and their order, may be quite different, or they may vanish.", "With spin–orbit coupling a gap in r²SCAN+U is usually too narrow, so it needn't be nearer the real one than the gap without."], "caution": "Some of these results are doubtful; see the notes after them.", "structure": {"cell": {"a": 6.284, "b": 6.231, "c": 11.531, "beta": 105.58}, "sites": [["Ba", "2a", 0, 0, 0], ["Ba", "4i", 0.1764, 0, 0.3738], ["Pu", "4i", 0.399, 0, 0.8006], ["O", "2b", 0, 0.5, 0], ["O", "4i", 0.2812, 0, 0.6016], ["O", "8j", 0.1496, 0.2491, 0.8041]], "relaxed_in": "r²SCAN+U (U = 1 eV on Pu)", "starting_structure": "a calculated one from the Alexandria database"}, "values": {"magnetic_order": "antiferromagnetic", "kind_of_order_is_decided_in_this_method": true, "net_moment_μB_per_formula_unit": 0.0, "site_moments_μB": {"Pu": [3.55, -3.55]}, "with_spin_orbit": {"sizes_of_spin_moments_μB": {"Pu": 3.37}}, "without_it_on_the_same_k_points": {"sizes_of_spin_moments_μB": {"Pu": 3.55}}, "list_of_orders": [{"order": "the ground state's order (spins opposed in all of the Pu–Pu pairs at 4.43 Å and half at 7.37 Å)", "energy_meV_per_magnetic_atom": -5.8}, {"order": "spins opposed in 4/5 of the Pu–Pu pairs at 4.43 Å and half at 7.37 Å", "energy_meV_per_magnetic_atom": -5.5}, {"order": "spins opposed in 3/5 of the Pu–Pu pairs at 4.43 Å and half at 7.37 Å", "energy_meV_per_magnetic_atom": -3.9}, {"order": "spins opposed in 2/5 of the Pu–Pu pairs at 4.43 Å and half at 7.37 Å", "energy_meV_per_magnetic_atom": -3.3}, {"order": "parallel spins", "energy_meV_per_magnetic_atom": 0}]}, "ground_state": {"method": "r²SCAN+U", "program": "dft", "energy_above_hull_meV_per_atom": 25}, "notes_on_the_results": {"notes": ["By their coarse meshes of k-points, the list's energies can be several meV off.", "The crystal's relaxation began in space group I4/mmm with 12 atoms in the primitive cell, and didn't keep that symmetry.", "The crystal lies 25 meV per atom above another structure of this formula, one built by analogy in space group Cmcm.", "Spins are opposed in all of the Pu–Pu pairs at 4.43 Å and in none at 6.24 Å. The spins form alternating (011) layers, 2.7 Å apart. In the usual tetragonal axes of the undistorted crystal, they are (114) layers. The pairs that O bridges at over 140° are Pu–O–Pu at 4.43 Å (178 to 180°), all opposed.", "This is the lowest state found from 12 collinear starts. The list's distances and energies, per Pu, are from rougher runs with fewer k-points, on the structure relaxed from parallel spins. With the two compared states relaxed and with the full k-points, this state lies 5.8 meV per Pu below parallel spins. In rougher runs, whose k-points may differ, another magnetic order lies only 1.9 meV per Pu above the one that is given, and has a gap in r²SCAN+U that is about 0.4 eV narrower. The list leaves out further states, from −1.3 up.", "The electrons with a U may settle in several states, and this is the lowest that a search found in this cell. The orbitals with a U have less symmetry than the starting structure, and the atoms were free to follow. An order of f orbitals can distort a crystal far more here than it really does. A run that starts from free atoms' orbitals, with high parallel spins, ends instead in another insulating state. That lies 8 meV per atom above the lowest state that a search of the orbitals finds, with both on a starting guess that a learned potential had relaxed and DFT hadn't."]}}